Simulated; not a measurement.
{"formula": "CaFe4O6", "space_group": "Cmcm", "property": "surface energy and band edges", "of": {"face": "(1 1 1)", "termination": "O (out of FeO2), with half a plane of O at 0.33 Å, Fe at 0.43 Å, FeO (out of FeO2) at 0.58 Å and Fe2O2 at 1.18 Å beneath it as cut"}, "method": {"name": "r²SCAN+U (U = 2.5 eV on Fe) on a slab", "program": "dft"}, "notes": ["Those differ slightly, which adds to the error of any difference between the runs, and can by itself fail a check.", "The cut isn't flat, but goes round some atoms.", "The cut breaks 20.9 Fe–O (2.04 to 2.25 Å) and 7.4 Ca–O (2.30 to 2.42 Å) bonds per nm², for the two new faces together.", "In the slab, the orbitals that have a U started from the crystal's own filling. The free atoms were slightly shaken. The outer ions' other fillings weren't searched, and one may lie lower.", "The slab is bare and stoichiometric. A learned potential (PET-OMat) chose its cut and starting positions, from which r²SCAN+U relaxed it, with its middle held.", "The remaining notes are on the crystal's structure and ground state.", "In our tests on oxides, the gap in r²SCAN with a U missed measured ones by 0.5 eV on average, and was about as often too wide as too narrow.", "r²SCAN+U can choose the wrong magnetic order, or give one to a crystal that really has none."], "caution": "Some of these results are doubtful; see the notes after them.", "values": {"surface_energy_J_per_m2": null, "ionisation_energy_eV": null, "electron_affinity_eV": null}, "structure": {"cell": {"a": 3.057, "b": 10.132, "c": 15.07}, "sites": [["Ca", "4c", 0, 0.163, 0.25], ["Fe", "8f", 0, 0.0905, 0.633], ["Fe", "8f", 0, 0.3609, 0.5439], ["O", "4a", 0, 0, 0], ["O", "4c", 0, 0.8326, 0.25], ["O", "8f", 0, 0.2888, 0.085], ["O", "8f", 0, 0.4591, 0.657]], "relaxed_in": "r²SCAN+U (U = 2.5 eV on Fe)", "starting_structure": "a measured one from the Crystallography Open Database", "slab": {"atoms": 176, "thickness_A": 11.5, "surface_cell": {"a": 10.58, "b": 15.97, "gamma": 74.0}}}, "ground_state": {"method": "r²SCAN+U", "program": "dft", "energy_above_hull_meV_per_atom": 22, "magnetic_order": "antiferromagnetic"}, "notes_on_the_results": {"notes": ["The slab, or the cell that it's set against, may not have kept the crystal's state of spins and orbitals. So its figures are unreliable, and none is given as a value.", "The remaining notes are on the crystal's structure and ground state.", "The lowest calculated mixture of competing phases rests on the fitted energy of Fe, with which that metal's compounds are usually off by 0.1 eV for each of its atoms, and seldom by over 0.3. Alloys and other metal-rich compounds of Fe are left out in r²SCAN+U, and one of them might lower the mixture.", "In its magnetic order, a distortion shifts atoms by up to 0.02 Å, which is averaged out in the structure that is given."], "on_the_method": {"known_error": "None applies, since it gives no value."}}, "run_times": {"this_property": ["The learned potential PET-OMat, first guess at the structure, which DFT may not use (44 atoms): 12 s on 4 vCPUs (AMD EPYC).", "The learned potential PET-OMat, screening and relaxations of candidate slabs, 5 runs: from 12 s (at most 96 atoms) to 8.6 min (at most 200 atoms, 7 faces) on 16 vCPUs (AMD EPYC), summing to 21 min.", "r²SCAN+U relaxation in a fixed cell, 9 runs (spin-polarised): from 1.7 min (44 atoms, 32 k-points, 6 steps) to 19 min (176 atoms, 6 k-points, cell with vacuum, 9 steps) on 16 vCPUs (AMD EPYC), summing to 66 min.", "r²SCAN+U relaxation in a fixed cell, 2 runs (spin-polarised, cell with vacuum): 25 min (176 atoms, 4 k-points, 9 steps) and 29 min (220 atoms, 6 k-points, 6 steps) on 32 vCPUs (AMD EPYC).", "r²SCAN+U single point, 16 runs (spin-polarised): from 19 s (44 atoms, 32 k-points) to 9.1 min (176 atoms, 9 k-points, cell with vacuum) on 16 vCPUs, summing to 36 min.", "r²SCAN+U single point (220 atoms, 10 k-points, spin-polarised, cell with vacuum): 12 min on 32 vCPUs (AMD EPYC).", "r²SCAN+U single point with band energies (220 atoms, 10 k-points, bands at 17 k-points, spin-polarised, cell with vacuum): 29 min on 32 vCPUs (AMD EPYC).", "r²SCAN+U single point with band energies, 3 runs (spin-polarised): from 10 s (44 atoms, 16 k-points, bands at 1 k-point) to 19 min (176 atoms, 9 k-points, bands at 17 k-points, cell with vacuum) on 16 vCPUs (AMD EPYC), summing to 28 min.", "HSE06 single point with band energies (44 atoms, 16 k-points, bands at 1 k-point, spin-polarised): 94 s on 32 vCPUs (AMD EPYC).", "PBEsol+U single point, 2 runs (44 atoms, 9 k-points, spin-polarised): 20 to 38 s each on 4 vCPUs (Intel Xeon).", "PBEsol+U search for the lowest filling of the orbitals (44 atoms, 9 k-points, spin-polarised, light settings): 65 s on 16 vCPUs (AMD EPYC).", "HSE06 single point with band energies (44 atoms, 16 k-points, bands at 1 k-point, spin-polarised): 14 min on 32 vCPUs (AMD EPYC).", "HSE06 single point, with its SCF unconverged (44 atoms, 12 k-points, spin-polarised, cell with vacuum): 8.2 min on 16 vCPUs (AMD EPYC).", "HSE06 single point, with its SCF unconverged (88 atoms, 4 k-points, spin-polarised, cell with vacuum): 25 min on 32 vCPUs (AMD EPYC).", "HSE06 single point (44 atoms, 12 k-points, spin-polarised, cell with vacuum): 4.8 h on 16 vCPUs (AMD EPYC).", "HSE06 single point (88 atoms, 4 k-points, spin-polarised, cell with vacuum): 3.1 h on 32 vCPUs (AMD EPYC).", "r²SCAN+U relaxation in a fixed cell, with its SCF unconverged (88 atoms, 6 k-points, spin-polarised, cell with vacuum): 28 min on 16 vCPUs (AMD EPYC).", "r²SCAN+U relaxation in a fixed cell (88 atoms, 6 k-points, spin-polarised, cell with vacuum, 10 steps): 2.7 h on 32 vCPUs (AMD EPYC).", "Together these used 386 vCPU-hours.", "These runs were for 4 cuts of its faces together."]}}